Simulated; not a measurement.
{"formula": "YPd3Zn9", "space_group": "C2/m", "property": "orbital make-up of the electronic states", "method": {"name": "r²SCAN, with Löwdin's projections of the states", "program": "our DFT code", "known_error": "In our tests on 61 crystals, our DFT code and VASP agreed within 0.05 eV on a centre and 1 point on a share nine times in ten, but another choice of orbitals often changes a share by 10 to 60% of itself, and typically moves a centre by 0.1 eV, or by 0.3 for an early metal's d and 0.7 for a metal's p."}, "notes": ["Our DFT code projects the states on free atoms' orbitals, made orthogonal by Löwdin's method, and our own script averages over energy, so counts and shares are approximate.", "A shell's centre is the mean energy of the middle 80% of its filled states, over all its element's atoms, and its marks are the means around their 10% and 90% points. Its count includes its share of the bonds, so a formally empty shell has one too.", "In our tests against measurement (in arXiv:1505.05245 and arXiv:2007.11150), r²SCAN put the d states of Zn and Cd 1.6 to 3.2 eV too high.", "Energies are from the Fermi level, and states are counted down to −12 eV, or −17 for Y 4d and Zn 3d. A shell may have gaps between its marks, so its centre is a mean and needn't be a level. Weight in a distant band can pull a mark far out, and the centre too.", "Densities of states are of both spins, and are converged to about 5%, except beside narrow peaks and in dips. Those at the Fermi level are averaged over about 0.1 eV, so beside a steep edge they take in its tail.", "The d shell of Y is wide enough to take in part of the neighbours' states, so its weight in the filled states and at the Fermi level can be too high."], "caution": "Some of these results are doubtful; see the notes after them.", "structure": {"cell": {"a": 5.281, "b": 12.386, "c": 6.669, "beta": 111.99}, "sites": [["Y", "2a", 0, 0, 0], ["Pd", "2c", 0, 0, 0.5], ["Pd", "4e", 0.25, 0.25, 0], ["Zn", "2d", 0, 0.5, 0.5], ["Zn", "8j", 0.1032, 0.3915, 0.2164], ["Zn", "8j", 0.1598, 0.1769, 0.3465]], "relaxed_in": "r²SCAN", "starting_structure": "a calculated one from the Alexandria database"}, "values": {"filled_shells": {"Y 4d": {"electrons_per_atom": 2.6, "centre_eV": -2.33, "lower_mark_eV": -6.5, "upper_mark_eV": -0.2}, "Pd 4d": {"electrons_per_atom": 9.5, "centre_eV": -3.55, "lower_mark_eV": -5.6, "upper_mark_eV": -2.0}, "Zn 3d": {"electrons_per_atom": 10.0, "centre_eV": -7.53, "lower_mark_eV": -8.1, "upper_mark_eV": -7.0}}, "states_at_the_fermi_level_per_eV_per_atom": 0.36, "mean_states_per_eV_per_atom_in_ranges_from_the_fermi_level": {"−1.5 to 0 eV": 0.36, "−0.3 to 0 eV": 0.35, "0 to 0.3 eV": 0.4, "0 to 1.5 eV": 0.33}, "shares_at_the_fermi_level_percent": {"Y 4d": 27, "Pd 4d": 12, "Zn 3d": 2, "the rest": 59}, "states_at_the_fermi_level_per_eV_per_atom_of_its_element": {"Y 4d": 1.27, "Pd 4d": 0.19, "Zn 3d": 0.008}}, "ground_state": {"method": "r²SCAN", "program": "our DFT code", "energy_above_hull_meV_per_atom": 49, "magnetic_order": "none"}, "notes_on_the_results": {"notes": ["Within 1.5 eV of the Fermi level the density of states, per eV and atom and averaged over about 0.1 eV, is highest (0.45) at −0.55 eV. Within 1.5 eV of the Fermi level it is lowest (0.23) at +1.25 eV.", "The rest of the states lies in shells that aren't named, such as most elements' outer s, or in no orbital, as between the atoms. At the Fermi level it is so large that the named shells are a poor description. Most metals' empty p shells aren't projected on, so their neighbours' counts and shares take in part of that weight."]}, "run_times": {"this_property": ["Our DFT code, r²SCAN single point with density of states (13 atoms, 384 k-points, 2,475-point k-mesh for the density of states): 75 s on 16 vCPUs (AMD EPYC)."]}}